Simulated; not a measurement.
{"formula": "Ba2In3Ga4Sn", "space_group": "P-4m2", "property": "Mössbauer parameters", "of": {"nucleus": "119Sn"}, "method": {"name": "r²SCAN", "program": "dft", "known_error": "In our tests its isomer shifts missed 27 measured ones by 0.12 mm/s on average, and its splittings were typically a quarter off, and too large for tin(II)."}, "notes": ["The parameters are for atoms at rest. Velocities are for the γ ray of 23.87 keV. The splitting has the sign of eQVzz, for the excited level's tabulated quadrupole moment Q of −132 mb (Stone, IAEA, INDC(NDS)-0833, 2021).", "The isomer shift is against CaSnO₃ or SnO₂, from the density at the nucleus by a straight line that is fitted to the measured shifts of 27 sites. How well it ranks similar crystals hasn't been tested.", "Spin–orbit coupling is left out, which can move the gradients at and beside In and Sn. In our tests it moved some heavy elements' by next to nothing, and Bi's in Bi₂Se₃ by over half.", "The remaining notes are on the crystal's structure and ground state.", "r²SCAN puts grey tin, the reference for Sn, about 0.1 eV per atom too far below white tin, the metal (against the real difference in Mehl et al., arXiv:2010.07168). So a metal's formation energy can be about 0.1 eV too high for each Sn atom, as our fit to measured intermetallics also finds, with a wide scatter. That changes its energy above the hull only where elemental Sn is a competing phase."], "structure": {"cell": {"a": 4.876, "c": 11.177}, "sites": [["Ba", "2g", 0, 0.5, 0.2568], ["In", "1a", 0, 0, 0], ["In", "2g", 0, 0.5, 0.6249], ["Ga", "1c", 0.5, 0.5, 0.5], ["Ga", "1d", 0, 0, 0.5], ["Ga", "2g", 0, 0.5, 0.8678], ["Sn", "1b", 0.5, 0.5, 0]], "relaxed_in": "r²SCAN", "starting_structure": "a calculated one from the Alexandria database"}, "values": {"sites": {"Sn": {"isomer_shift_mm_per_s": 2.37, "quadrupole_splitting_mm_per_s": 1.24, "Vzz_1e21_V_per_m2": -15.0, "asymmetry": 0, "Vzz_axis": "along c"}}}, "ground_state": {"method": "r²SCAN", "program": "dft", "energy_above_hull_meV_per_atom": 29, "magnetic_order": "none"}, "notes_on_the_results": {"notes": ["By Löwdin's projections, Sn's valence shell holds 1.37 s and 2.44 p electrons, of which the p orbital along the axis of Vzz holds 0.94 electrons, and the two across it 0.75 each on average. These counts move charge from anions to cations, so they compare only between sites with like neighbours, and to about 0.03 electron. In our tests an imbalance of under 0.2 electron followed the gradient poorly. In a few test crystals an s electron was worth about +3.6 mm/s of shift, and a p electron −0.4."]}, "run_times": {"this_property": ["r²SCAN single point with electric field gradients (10 atoms, 1,440 k-points): 25 s on 16 vCPUs (AMD EPYC).", "r²SCAN single point with electric field gradients (10 atoms, 648 k-points): 50 s on 4 vCPUs (AMD EPYC).", "r²SCAN single point (10 atoms, 300 k-points): 42 s on 4 vCPUs (AMD EPYC).", "Together these used 13 vCPU-minutes."]}}